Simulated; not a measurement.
{"formula": "Ca3Mn2V3O12", "space_group": "Ia-3d", "property": "magnetic moments under pressure", "method": {"name": "r²SCAN+U (U = 1.7 eV on Mn and 1 eV on V), from cells of slightly less and more volume with the shape and atoms relaxed, at 0 K", "program": "dft", "known_error": "In our tests of r²SCAN on three strongly magnetic metals, the net moment's fall with pressure was within 12% of the measured one in two of them, but three times too small in YFe₂, and in 29 crystals whose d ln m/d ln V was 1 or more, another meta-GGA found no magnetic order in half, and typically differed by a factor of two in the rest."}, "notes": ["The remaining notes are on the crystal's structure and ground state.", "r²SCAN+U can choose the wrong magnetic order, or give one to a crystal that really has none."], "caution": "Some of these results are doubtful; see the notes after them.", "structure": {"cell": {"a": 12.525}, "sites": [["Ca", "24c", 0.125, 0, 0.25], ["Mn", "16a", 0, 0, 0], ["V", "24d", 0.375, 0, 0.25], ["O", "96h", 0.0359, 0.0549, 0.6574]], "relaxed_in": "r²SCAN+U (U = 1.7 eV on Mn and 1 eV on V)", "starting_structure": "a guess, made by putting other elements into another crystal's structure, and relaxing or resizing it with learned potentials"}, "values": {"hydrostatic_bulk_modulus_GPa": 115}, "ground_state": {"method": "r²SCAN+U", "program": "dft", "energy_above_hull_meV_per_atom": 0, "magnetic_order": "ferromagnetic", "kind_of_order_is_decided_in_this_method": false}, "notes_on_the_results": {"notes": ["With 2% less and more volume (steps of 0.02 in ln V), and the shape and atoms relaxed, in the same magnetic order, the pressure changes by +2.41 and −2.18 GPa, which is a bulk modulus of 115 GPa.", "The integral of the spin density's size, which is 0.57 μB per atom, changes by +0.01% when squeezed and by −0.01% when stretched, so d ln m/d ln V is 0.00. The net moment doesn't change.", "Its elastic constants didn't settle whether the structure is mechanically stable, and these results are for it with its symmetry kept.", "The remaining notes are on the crystal's structure and ground state.", "The magnetic order is undecided, since a search that included doubled cells couldn't be completed, and an order in one may lie lower.", "The V ions lie on a symmetry axis and, by a rough count from the net moment, may have their d level partly filled. Uniform strains that split it led to no clearly lower state, but no run started from a Jahn–Teller distortion that alternates from ion to ion. So r²SCAN+U could have missed a gap that needs such a distortion, or an order of the orbitals or charges.", "The ground state's Fermi level lies about 0.2 eV above a gap of about 1.2 eV, with 4 electrons between them for every 80 atoms.", "The crystal comes out as a metal with its U, which suits insulators: a U favours moments, and an order of charges or orbitals that would open a gap can be missed."]}, "run_times": {"this_property": ["r²SCAN+U single point (80 atoms, 32 k-points, spin-polarised, light settings): 30 s on 16 vCPUs (AMD EPYC).", "r²SCAN+U relaxation in a fixed cell, 3 runs (80 atoms, 5×5×5 k-mesh, spin-polarised): from 79 s (2 steps) to 2.5 min (4 steps) on 16 vCPUs (Intel Xeon), summing to 6.3 min.", "Together these used 1.8 vCPU-hours."]}}